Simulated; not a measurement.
{"material": "amorphous Ge₂₄Si₁₆Sb₁₅Te₄₅", "nominal_atomic_percent": {"Ge": 24.0, "Sb": 15.0, "Si": 16.0, "Te": 45.0}, "how_its_cells_were_made": "A learned potential (a NEP) cooled 6 melts of about 100 atoms (starting temperature 1200 K) at 0.7 K/ps, under 0.3 GPa, and another, PET-MAD, annealed them. VASP, in r²SCAN+rVV10 without spin, then relaxed each glass's atoms and volume at 0 K. The melts were cooled under a load, which was chosen to bring six trial glasses near their measured densities. So fast a quench leaves more disorder than a real glass has, and the composition may really crystallise or unmix.", "cell": "Number 5 of 6. One cell's values scatter about the glass's.", "atoms_in_the_cell": {"Ge": 24, "Sb": 14, "Si": 16, "Te": 44}, "structure": {"method": "A learned potential's quench, last relaxed in r²SCAN+rVV10 by our DFT code.", "cubic_cell_side_angstrom": 14.439, "positions_angstrom": {"Ge": [[2.79, 8.89, 7.38], [10.22, 4.6, 0.26], [1.92, 5.12, 3.1], [12.3, 6.39, 3.61], [12.97, 10.7, 13.32], [3.68, 5.9, 1.49], [1.03, 10.16, 2.95], [13.84, 12.39, 11.72], [8.79, 14.41, 13.13], [4.04, 2.12, 7.04], [4.66, 3.76, 5.37], [9.07, 11.9, 13.76], [7.87, 12.84, 5.82], [13.6, 4.1, 7.0], [8.08, 3.28, 8.02], [2.86, 10.37, 11.13], [7.75, 9.3, 11.1], [6.41, 8.22, 9.16], [1.49, 4.93, 7.34], [12.36, 13.29, 3.84], [10.04, 8.08, 6.93], [11.99, 3.13, 8.69], [11.01, 5.0, 10.42], [4.35, 9.75, 9.17]], "Sb": [[7.73, 3.62, 10.77], [9.77, 1.6, 11.2], [9.66, 8.88, 1.27], [7.66, 1.11, 0.9], [5.62, 1.62, 10.65], [10.55, 0.7, 2.19], [6.79, 5.03, 6.42], [13.75, 8.98, 6.1], [3.0, 3.47, 9.07], [11.57, 3.02, 12.94], [12.32, 0.56, 14.43], [11.27, 8.49, 12.62], [14.13, 3.17, 11.56], [2.07, 8.48, 12.92]], "Si": [[5.09, 13.66, 3.26], [11.02, 12.09, 6.88], [7.91, 7.26, 0.2], [0.29, 3.88, 1.72], [0.16, 1.62, 0.85], [3.07, 4.9, 13.78], [1.06, 1.56, 13.11], [6.02, 11.38, 6.28], [1.23, 14.0, 11.8], [13.28, 1.38, 9.86], [10.77, 3.23, 2.19], [7.77, 5.11, 1.14], [12.77, 4.08, 3.02], [3.21, 0.6, 3.64], [2.84, 5.32, 5.37], [6.19, 8.85, 0.46]], "Te": [[7.29, 10.08, 2.39], [3.92, 6.33, 11.93], [8.52, 6.95, 12.2], [5.54, 13.55, 0.81], [4.74, 12.17, 8.3], [7.17, 9.13, 6.73], [6.3, 1.07, 7.94], [9.94, 7.61, 3.76], [11.76, 9.99, 8.15], [6.63, 3.55, 13.95], [3.63, 8.54, 0.96], [0.43, 10.52, 10.17], [2.44, 0.35, 6.03], [11.48, 11.93, 0.64], [4.53, 11.36, 4.2], [0.38, 7.42, 3.41], [10.24, 2.23, 6.95], [9.02, 13.01, 8.14], [3.41, 12.78, 12.07], [9.2, 6.24, 8.77], [1.13, 14.21, 2.36], [3.45, 2.39, 13.5], [4.28, 2.8, 2.93], [9.87, 10.94, 11.3], [7.02, 0.45, 4.45], [11.95, 6.6, 0.49], [1.36, 10.87, 6.36], [5.91, 6.08, 2.79], [11.98, 13.66, 10.38], [0.81, 10.73, 0.2], [9.92, 11.69, 4.57], [8.64, 3.97, 3.32], [12.73, 7.12, 10.66], [6.05, 10.32, 12.86], [12.88, 10.38, 3.7], [3.81, 7.64, 5.29], [12.9, 13.67, 6.48], [0.56, 5.39, 14.08], [6.91, 13.7, 11.45], [1.13, 7.22, 8.53], [12.01, 6.06, 6.24], [1.17, 0.43, 9.37], [13.85, 2.64, 4.8], [5.12, 5.46, 8.68]]}}, "density": {"method": "The volume that VASP's r²SCAN+rVV10 gave after the learned potential's quench.", "known_error": "It was about 4% under the measured density in 32 chalcogenide glasses and films.", "g_per_cm3": 5.25}, "thermal_conductivity": {"method": "Calculated by the harmonic theory of Allen and Feldman, in r²SCAN+rVV10 without spin, by our plane-wave PAW DFT code. That relaxed the cell's atoms again at its volume, to 0.003 eV/Å, and found its force constants by perturbation theory, at 300 eV and Γ. They were interpolated to 4×4×4 wavevectors. The long-ranged forces of the Born charges are left out in this cell, where the filled and empty levels at that k-point, which may be a defect's, lie within 0.5 eV, and the levels there are smeared by 0.05 eV. A mode's diffusivity sums its couplings to the others by the heat flux, and we gave that sum's delta function a Gaussian's standard deviation of 0.35 meV, which is four spacings of the lower half of the modes. The modes have Bose–Einstein statistics, and the structure is frozen at every temperature. Anharmonicity, the long free paths of sound waves, any electrons' heat and a film's interfaces are left out.", "known_error": "It usually reads low, and it failed its check on changes. For about 35 chalcogenide glasses and films at room temperature, it gave a median of about 0.75 of the measured value, and 0.6 to 1.15 for eight in ten. Most bulk selenides read about 0.7, as did Ge₂Sb₂Te₅, the best-measured film, while one laboratory's films and two Te-rich glasses mostly read high. It followed the changes among bulk Ge–Ga–Se glasses, but among like tellurides it did worse than assuming none. Other temperatures are unchecked, and many such glasses soften or crystallise below 600 K.", "at_300_k_w_per_m_k": 0.158, "along_x_y_and_z_at_300_k_w_per_m_k": [0.174, 0.152, 0.147], "by_temperature_w_per_m_k": {"100 K": 0.147, "150 K": 0.153, "200 K": 0.156, "250 K": 0.157, "300 K": 0.158, "400 K": 0.158, "500 K": 0.159, "600 K": 0.159}}, "run_times": ["r²SCAN+rVV10 relaxation, perturbation theory and Allen–Feldman sums in our DFT code (98 atoms): 759 s on 16 vCPUs (AMD EPYC)."]}